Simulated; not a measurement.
{"formula": "BaGeSe3", "space_group": "P2_1/c", "property": "relaxed structure and formation energy", "method": {"name": "r²SCAN+rVV10", "program": "dft"}, "notes": ["A learned potential took the relaxation's first steps, and DFT finished it. No distortion of lower symmetry was looked for, except any that an order of spins or orbitals brings, so the crystal may be unstable against one.", "The hull is built from a list of measured and predicted phases of these elements, in the same method. Most of those were relaxed by a learned potential and then loosely by DFT, which in a few left the potential's cell as it was.", "A label such as Ba1 counts that element's sites, in the structure's order.", "The formation energy is relative to bcc Ba, diamond Ge and trigonal Se.", "The gap in r²SCAN+rVV10 is typically 20 to 30% too narrow, by our tests."], "values": {"formation_energy_eV_per_atom": -1.223, "energy_above_hull_meV_per_atom": 0, "cohesive_energy_eV_per_atom": 4.1, "band_gap_eV": 1.93, "gap_is_direct": false, "least_direct_gap_eV": 2.04, "density_g_per_cm3": 5.01, "volume_Å3_per_atom": 29.64, "magnetic_order": "none", "dimensions_of_bonding": 3, "is_polar": false, "nearest_neighbours_Å": {"Ge–Se": 2.32, "Ba–Se": 3.23}, "neighbours": {"Ba1 and Ba2": "9 Se at 3.23 to 4.12 Å and 3 Ge at 4.01 to 4.12 Å [more Se from 4.92 Å]", "Ge1 and Ge2": "4 Se at 2.32 to 2.42 Å [GeSe₄ tetrahedron, angles 101 to 121°]", "Se1 and Se6": "2 Ge at 2.41 to 2.42 Å (101° apart) and 2 Ba at 3.41 to 3.73 Å", "Se2 and Se5": "1 Ge at 2.33 Å and 4 Ba (3 at 3.38 to 3.53 and 1 at 4.06 to 4.12 Å)", "Se3 and Se4": "1 Ge at 2.32 Å and 3 Ba at 3.23 to 3.46 Å"}, "shortest_distances_of_other_pairs_Å": {"Ge–Ge": 3.72}, "lowest_mixture_of_other_formulas": [{"formula": "Ba2GeSe4", "space_group": "P2_1/m", "share_of_atoms": 0.7, "formation_energy_eV_per_atom": -1.604, "structure_is_from": "the Materials Project"}, {"formula": "GeSe2", "space_group": "I-42d", "share_of_atoms": 0.3, "formation_energy_eV_per_atom": -0.301, "structure_is_from": "the Materials Project"}], "energy_above_that_mixture_meV_per_atom": -10}, "measured": ["Measured on BaGeSe3 (orthorhombic): density 4.93 g/cm³ (calculated from lattice parameters).", "Measured on BaGeSe3 (Pnnm): density 4.93 g/cm³ (single crystal, X-ray density, X-ray diffraction).", "Measured on BaGeSe3 (orthorhombic): density 4.74 g/cm³ (directly measured, below X-ray density)."], "structure": {"cell": {"a": 15.626, "b": 6.057, "c": 13.96, "beta": 116.18}, "sites": [["Ba", "4e", 0.136, 0.2391, 0.1087], ["Ba", "4e", 0.3633, 0.7447, 0.4726], ["Ge", "4e", 0.0749, 0.6465, 0.3054], ["Ge", "4e", 0.4254, 0.15, 0.7323], ["Se", "4e", 0.0839, 0.2522, 0.8213], ["Se", "4e", 0.1056, 0.7474, 0.4785], ["Se", "4e", 0.1822, 0.7364, 0.2383], ["Se", "4e", 0.3191, 0.2406, 0.5589], ["Se", "4e", 0.3955, 0.2497, 0.8757], ["Se", "4e", 0.4157, 0.7489, 0.2373]], "relaxed_in": "r²SCAN+rVV10", "before_relaxation": {"source": "a guess, made by putting other elements into another crystal's structure, and relaxing or resizing it with learned potentials", "space_group": "P2_1/c", "cell": {"a": 16.078, "b": 6.091, "c": 13.941, "beta": 115.41}, "sites": [["Ba", "4e", 0.1328, 0.2451, 0.105], ["Ba", "4e", 0.3665, 0.7479, 0.4725], ["Ge", "4e", 0.076, 0.6558, 0.3085], ["Ge", "4e", 0.4243, 0.1568, 0.7337], ["Se", "4e", 0.0776, 0.2428, 0.8172], ["Se", "4e", 0.1024, 0.7465, 0.4814], ["Se", "4e", 0.1833, 0.7419, 0.2447], ["Se", "4e", 0.3178, 0.2433, 0.5635], ["Se", "4e", 0.3985, 0.2478, 0.8808], ["Se", "4e", 0.4219, 0.7418, 0.2397]]}}, "notes_on_the_results": {"notes": ["Through its 9 Se, each Ba shares edges with 8 Ba and 4 Ge, and corners with 4 Ba and 3 Ge. Through its 4 Se, each Ge shares edges with 4 Ba, and corners with 3 Ba and 2 Ge (Ge–Se–Ge 101°).", "Learned potentials relaxed some other structures of this formula and put them higher, and DFT didn't calculate them, so one may still be lower. The nearest is in space group Cmce, and is estimated to lie about 40 meV per atom higher.", "The relaxed crystal is itself among the listed phases, one built by analogy with a form of BaGeS₃.", "No moments survive from a start with parallel spins.", "The band gap is indirect, from a point near k = (0.03, 0.47, 0.05) to a point near k = (0.17, 0.23, −0.34). At their nearest, the two edges' k-points lie 0.28 Å⁻¹ apart. The least direct gap lies at a point near k = (0.08, 0.42, −0.16). Here k is in the reciprocal axes of the conventional cell."], "on_the_method": {"known_error": "On compounds with a large volume per atom in our tests, it missed measured formation enthalpies by 0.06 eV per atom and volumes by 1.7% on average. Its competing phases and elements may have used any of our builds. Put on one zero, their energies agreed within 0.13 meV per atom in nine of ten, but about one magnetic run in fifty ended in another state."}}, "run_times": {"relaxation_and_ground_state": ["The learned potential PET-MAD, first guess at the structure, which DFT may not use (40 atoms): 11 s on 4 vCPUs (Intel Xeon).", "r²SCAN+rVV10 single point, 2 runs (40 atoms): 26 s (12 k-points, spin-polarised) and 32 s (36 k-points) on 16 vCPUs (AMD EPYC).", "r²SCAN+rVV10 relaxation (40 atoms, 12 k-points, 7 steps): 32 s on 16 vCPUs (AMD EPYC).", "r²SCAN+rVV10 single point with band energies, 3 runs (40 atoms, 12 k-points): from 67 s (bands at 64 k-points) to 2.9 min (bands at 78 k-points) on 16 vCPUs, summing to 5.4 min.", "Together these used 1.8 vCPU-hours."]}}